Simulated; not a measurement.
{"formula": "HfTi2SnC", "space_group": "P4/mmm", "property": "Mössbauer parameters", "of": {"nucleus": "119Sn"}, "method": {"name": "r²SCAN", "program": "dft", "known_error": "In our tests its isomer shifts missed 27 measured ones by 0.12 mm/s on average, and its splittings were typically a quarter off, and too large for tin(II)."}, "notes": ["The parameters are for atoms at rest. Velocities are for the γ ray of 23.87 keV. The splitting has the sign of eQVzz, for the excited level's tabulated quadrupole moment Q of −132 mb (Stone, IAEA, INDC(NDS)-0833, 2021).", "The hyperfine field rests on the calculated magnetic order, leaves out its orbital and dipolar parts, and isn't given as a value. At Sb in Pd₂MnSb it was 15% too large (Phys. Rev. C 13, OSTI 7362589).", "The isomer shift is against CaSnO₃ or SnO₂, from the density at the nucleus by a straight line that is fitted to the measured shifts of 27 sites. How well it ranks similar crystals hasn't been tested.", "Spin–orbit coupling is left out, which can move the gradients at and beside Hf and Sn. In our tests it moved some heavy elements' by next to nothing, and Bi's in Bi₂Se₃ by over half.", "The gradients are those of the magnetic state, whose order, uneven filling of the orbitals or slight distortion can give a site a gradient or an asymmetry that the structure's symmetry forbids."], "caution": "The crystal's structure or ground state is in some doubt; see the notes after the results.", "values": {"sites": {"Sn": {"isomer_shift_mm_per_s": 1.5, "quadrupole_splitting_mm_per_s": -0.46, "Vzz_1e21_V_per_m2": 5.51, "asymmetry": 0.11, "Vzz_axis": "along c", "contact_hyperfine_field_T": null}}}, "structure": {"cell": {"a": 4.219, "c": 4.568}, "sites": [["Hf", "1a", 0, 0, 0], ["Ti", "2e", 0, 0.5, 0.5], ["Sn", "1c", 0.5, 0.5, 0], ["C", "1b", 0, 0, 0.5]], "relaxed_in": "r²SCAN", "starting_structure": "a calculated one from the Alexandria database"}, "ground_state": {"method": "r²SCAN", "program": "dft", "energy_above_hull_meV_per_atom": 92, "magnetic_order": "antiferromagnetic"}, "notes_on_the_results": {"notes": ["At Sn the calculation gives a contact hyperfine field of zero.", "By Löwdin's projections, Sn's valence shell holds 1.31 s and 3.22 p electrons, of which the p orbital along the axis of Vzz holds 1.07 electrons, and the two across it 1.08 each on average. These counts move charge from anions to cations, so they compare only between sites with like neighbours, and to about 0.03 electron. In our tests an imbalance of under 0.2 electron followed the gradient poorly. In a few test crystals an s electron was worth about +3.6 mm/s of shift, and a p electron −0.4.", "The remaining notes are on the crystal's structure and ground state.", "Only some starts reach its moments, and DFT often gives such a metal moments that the real one lacks, so this one's may not be real."]}, "run_times": {"this_property": ["r²SCAN single point with electric field gradients, 2 runs (10 atoms, spin-polarised): 76 s (2,340 k-points) and 89 s (1,134 k-points) on 16 vCPUs.", "r²SCAN single point (10 atoms, 588 k-points, spin-polarised): 73 s on 16 vCPUs (AMD EPYC).", "Together these used 63 vCPU-minutes."]}}